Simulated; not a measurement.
{"formula": "MnV(PO4)2", "space_group": "P1", "property": "orbital make-up of the electronic states", "method": {"name": "r²SCAN+U (U = 1.7 eV on Mn and 1 eV on V), with Löwdin's projections of the states", "program": "our DFT code", "known_error": "In our tests on eleven compounds of Cr to Ni, VASP's U, which acts on other orbitals than our DFT code's, gave the d states 1 to 9 points more of the valence edge, in one made the lowest empty state another band's, and moved the d states' centre up by up to 0.4 eV and the anion's p down by up to 0.6 in the five where those were compared, while another choice of orbitals often changes a share by 10 to 60% of itself."}, "notes": ["Our DFT code projects the states on free atoms' orbitals, made orthogonal by Löwdin's method, and our own script averages over energy, so counts and shares are approximate.", "A shell's centre is the mean energy of the middle 80% of its filled states, over all its element's atoms, and its marks are the means around their 10% and 90% points. Its count includes its share of the bonds, so a formally empty shell has one too.", "What a shell has below the lowest energy that is counted, as in the 2s bands of N, O and F, is left out, so its count can be short.", "Energies are from the valence-band top, and states are counted down to −12 eV. A shell may have gaps between its marks, so its centre is a mean and needn't be a level. Weight in a distant band can pull a mark far out, and the centre too.", "The U lowers the filled states of the shell that it acts on and raises the empty ones, so these figures depend on its size.", "The shares of the highest filled and the lowest empty state are means over any states that are degenerate with them. Those within 0.3 eV can differ, since a flatter band nearby can outweigh that state.", "The rest of the states lies in shells that aren't named, such as most elements' outer s, or in no orbital, as between the atoms. Most metals' empty p shells aren't projected on, so their neighbours' counts and shares take in part of that weight.", "The remaining notes are on the crystal's structure and ground state.", "In our tests on oxides, the gap in r²SCAN with a U missed measured ones by 0.5 eV on average, and was about as often too wide as too narrow.", "r²SCAN+U can choose the wrong magnetic order, or give one to a crystal that really has none.", "With a U, an order of the d orbitals can distort a crystal far more than it really does."], "caution": "The crystal's structure or ground state is in some doubt; see the notes after the results.", "values": {"filled_shells": {"Mn 3d": {"electrons_per_atom": 5.0, "centre_eV": -3.52, "lower_mark_eV": -6.4, "upper_mark_eV": -1.4}, "V 3d": {"electrons_per_atom": 3.0, "centre_eV": -3.77, "lower_mark_eV": -8.2, "upper_mark_eV": -0.2}, "P 3p": {"electrons_per_atom": 1.0, "centre_eV": -6.82, "lower_mark_eV": -8.2, "upper_mark_eV": -3.8}, "O 2p": {"electrons_per_atom": 5.0, "centre_eV": -4.63, "lower_mark_eV": -8.3, "upper_mark_eV": -2.1}}, "shares_within_0.3_eV_of_the_valence_band_top_percent": {"V 3d": 76, "O 2p": 20, "P 3p": 1, "Mn 3d": 1, "the rest": 3}, "shares_within_0.3_eV_of_the_conduction_band_bottom_percent": {"V 3d": 61, "O 2p": 22, "Mn 3d": 12, "P 3p": 1, "the rest": 4}, "shares_of_the_highest_filled_state_percent": {"V 3d": 73, "O 2p": 23, "P 3p": 1, "Mn 3d": 1, "the rest": 2}, "shares_of_the_lowest_empty_state_percent": {"V 3d": 66, "O 2p": 18, "Mn 3d": 10, "P 3p": 2, "the rest": 4}}, "structure": {"cell": {"a": 8.428, "b": 8.505, "c": 8.506, "alpha": 119.11, "beta": 119.5, "gamma": 90.43}, "sites": [["Mn", "1a", 0, 0, 0], ["Mn", "1a", 0.1381, 0.8585, 0.709], ["Mn", "1a", 0.6389, 0.3547, 0.7112], ["V", "1a", 0.2806, 0.7132, 0.4281], ["V", "1a", 0.493, 0.498, 0.0001], ["V", "1a", 0.7826, 0.2096, 0.4199], ["P", "1a", 0.0924, 0.3145, 0.9199], ["P", "1a", 0.1843, 0.3988, 0.5073], ["P", "1a", 0.3864, 0.8953, 0.209], ["P", "1a", 0.6006, 0.1046, 0.9203], ["P", "1a", 0.6793, 0.6002, 0.4946], ["P", "1a", 0.8859, 0.8143, 0.2068], ["O", "1a", 0.0185, 0.3508, 0.5254], ["O", "1a", 0.0515, 0.8054, 0.3903], ["O", "1a", 0.0855, 0.1218, 0.8971], ["O", "1a", 0.1239, 0.4747, 0.1281], ["O", "1a", 0.1614, 0.2448, 0.3032], ["O", "1a", 0.1896, 0.5917, 0.5348], ["O", "1a", 0.2214, 0.9062, 0.0259], ["O", "1a", 0.2526, 0.3512, 0.8913], ["O", "1a", 0.3326, 0.8682, 0.3409], ["O", "1a", 0.3798, 0.4274, 0.7011], ["O", "1a", 0.4069, 0.9432, 0.7503], ["O", "1a", 0.4499, 0.7336, 0.0938], ["O", "1a", 0.5211, 0.6605, 0.5206], ["O", "1a", 0.5518, 0.0889, 0.3758], ["O", "1a", 0.5783, 0.2707, 0.8893], ["O", "1a", 0.6255, 0.5278, 0.2626], ["O", "1a", 0.6459, 0.1709, 0.1458], ["O", "1a", 0.6981, 0.4347, 0.5264], ["O", "1a", 0.7236, 0.6194, 0.0391], ["O", "1a", 0.7608, 0.0488, 0.8953], ["O", "1a", 0.8204, 0.9732, 0.3227], ["O", "1a", 0.8717, 0.7573, 0.6534], ["O", "1a", 0.8951, 0.2849, 0.7273], ["O", "1a", 0.9398, 0.8454, 0.076]], "relaxed_in": "r²SCAN+U (U = 1.7 eV on Mn and 1 eV on V)", "starting_structure": "a calculated one from the Materials Project"}, "ground_state": {"method": "r²SCAN+U", "program": "our DFT code", "energy_above_hull_meV_per_atom": 17, "magnetic_order": "antiferromagnetic", "kind_of_order_is_decided_in_this_method": false}, "notes_on_the_results": {"notes": ["The remaining notes are on the crystal's structure and ground state.", "The crystal's relaxation began in space group R3 with 36 atoms in the primitive cell, and didn't keep that symmetry.", "The magnetic order is undecided, since the lowest states are too close to rank with confidence.", "The electrons with a U may settle in several states, and this is the lowest that a search found in this cell."]}, "run_times": {"this_property": ["Our DFT code, r²SCAN+U single point with density of states (72 atoms, 48 k-points, 245-point k-mesh for the density of states, spin-polarised): 58 min on 16 vCPUs (AMD EPYC)."]}}